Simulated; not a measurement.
{"title": "ClF₃ breaking its Cl–F bond, on bare Co(0001)", "sort": "an etchant's dissociation", "process": "chemical etching, by neutral molecules or atoms in a vacuum, with no ions, light or solvent", "equation": "the surface + ClF₃(g) → Cl (on 3 Co) + 3 F (each on 3 Co)", "notation": "A star marks an atom that is bound to the rest of the solid, a dot a dangling bond, and (g) one molecule or atom in the gas.", "surface": "bare Co(0001).", "molecules": ["ClF₃, chlorine trifluoride"], "series": [{"series": "A molecule breaks one of its bonds on a bare surface (the surface: bare Co(0001))", "what_changes": "the etchant", "here": "ClF₃"}, {"series": "A molecule breaks one of its bonds on a bare surface (the etchant: ClF₃)", "what_changes": "the surface and its site", "here": "bare Co(0001)"}], "method": {"slab": "The slab was cut from the bulk crystal, with 4 atomic layers. The lowest 2 are held at the bulk's places. For this record DFT relaxed all but the 32 held atoms of the slab's 64 (Co₆₄), in a periodic cell of 9.85 by 9.85 Å at 120° (0.84 nm²) that is 25 Å high.", "dft": "Plane-wave PAW DFT, with a cutoff of 570 eV (around which the plane waves fade out), a 3×3 mesh of k-points shifted from Γ by 0.5 and 0.5 of a step, Gaussian smearing of 0.2 eV and a dipole correction. Each gas is one molecule in a box, at the same cutoff. Structures were converged on r²SCAN+rVV10's own forces, to 0.03 eV/Å unless a doubt says otherwise, by our optimiser, in which a learned potential only chooses the next point. Each energy is then a single point with a search for lower electronic states, magnetic ones included. That search keeps the metal's magnetic order.", "search": "Paths were searched with the potential PET-MAD (PET-MAD-S 1.6, learned from r²SCAN without spin), with D3(BJ) added. From 4 choices of reacting atoms it relaxed 80 poses with the bonds half made, tried to climb from 1 of them to saddles, and drove the bonds from 10 other starts, and found 10 paths, repeats included. The choices were of these sorts: with only F drawn to Co; with F drawn to Co and Cl to Co. One of the lowest paths was then tried in DFT. A lower path, or another reaction altogether, may exist. Any barrier between the gas and the path's start wasn't searched for in DFT. Beside those counts, a second search from 20 new starts, with another learned potential, offered DFT two further paths. The lowest product was sought from poses of the whole gas, and then by 834 relaxations in another learned potential, with the fragments set down at random sites or as in like cases' products. DFT relaxed 1 of the forms that those searches gave. The times that are listed leave out those searches' runs on the potentials.", "zero_point_terms": "They are harmonic, from the vibrations of 5 atoms at and around the reacting bonds, with all the others held.", "warnings": "The optimiser's points go through the program's interface for dynamics, which can warn of a trajectory's energy whenever the search jumps to an unrelated structure. A real change of electronic state at a given structure shows against its single point, and is then listed as a doubt."}, "known_errors": ["This sort of step hasn't been checked against measurements. Where 17 saddles from the same search were set against experiments, mostly for small molecules on silicon and metals, r²SCAN+rVV10's energy from the gas was off by 0.38 eV on average (70% of their mean size), and too low in 16. In a related check of 14 measured bonds of H, O, Cl and I atoms to metals, r²SCAN+rVV10 overbound by a mean 12% (28% in the four with a halogen), where RPBE erred by 5%.", "In a random 44 steps with a whole barrier, a harder search from another seed moved that by a mean 0.04 eV (3%), and lowered no highest saddle by over 0.05 eV, but in two it found only a barrier 0.3 or 0.5 eV (5 or 48%) higher. Of eight with a partial or stray path, it lowered one by 1.05 eV (75% of those barriers' mean). Of 11 with no barrier, it gave a saddle in one. ", "Energies are electronic ones, extrapolated to no smearing, with no zero-point, thermal or entropy terms and no spin–orbit coupling. They hold for this slab and coverage, and the slab's size wasn't varied for this case."], "doubts": ["Some of these results are doubtful; see the notes after them."], "reacting_bonds": {"mechanism_searched": "One Cl–F bond parts. The halves were drawn towards open atoms of the surface, but are free to end anywhere, or to part further.", "site_and_mechanism": "with only F drawn to Co", "bonds_to_break": ["F67–Cl65"], "pairs_that_the_search_drew_together": ["Co49–F67"]}, "outcome": "No barrier was found along this path. DFT followed it downhill to the reacted state. It starts 0.35 eV below the reactants apart, with the gas's nearest atom 3.0 Å from one of the surface's. The lowest product found with the same fragments as the path's end is another form of Cl (on 3 Co) + 3 F (each on 3 Co). A separate search gave no usable product with just one of the gas's bonds parted.", "values": [{"quantity": "barrier from the path's start to its end", "definition": "No saddle was found, in r²SCAN+rVV10. The other methods didn't test that.", "eV": {"r²SCAN+rVV10": 0.0}}, {"quantity": "reaction energy", "definition": "The energy of the path's end less that of the reactants apart. It's negative where the step releases energy. The product is the minimum in which this path ends, and may not be the lowest.", "eV": {"r²SCAN+rVV10": -10.84, "rev-vdW-DF2": -9.08, "RPBE": -7.84}, "zero_point_term_to_add_eV": {"r²SCAN+rVV10": 0.01}}, {"quantity": "reaction energy to the lowest product found", "definition": "The energy of splitting into the same fragments, to the lowest product of a separate search over sites and conformers, which a learned potential proposed and DFT relaxed. No path to that product was calculated. This case's series take this value. In it Cl65 is bonded to Co53, Co58 and Co57; F66 is bonded to Co54, Co55 and Co50; F67 is bonded to Co49, Co61 and Co50; F68 is bonded to Co62, Co51 and Co50.", "eV": {"r²SCAN+rVV10": -11.44, "rev-vdW-DF2": -9.49, "RPBE": -8.22}}], "states": {"about": "All of these are r²SCAN+rVV10's, unless a key names another method. An atom's number is its place in the cell, and a bonded neighbour is any atom within about 1.3 times the sum of the covalent radii, which at a saddle can be a mere contact. Energies count from the surface before the step, with any arriving gas far away. Atoms' moments are Hirshfeld's. Where a molecule has no bound empty level, its LUMO is a state of its box. A d band's centre is taken from 10 eV below the Fermi level to 5 eV above. The dipole is the whole cell's, and is positive where its positive end is on top.", "in_order": [{"state": "the surface before the step", "is": "a minimum", "bonded_neighbours_Å": {"Co49": "9 Co at 2.39 to 2.46"}, "bader_charges_e": {"Co49": -0.02}, "moments_muB": {"cell": 114.56, "Co49": 1.8}, "work_function_eV": 5.11, "d_band_centres_from_the_fermi_level_eV": {"Co49": -1.72}, "cell's_moment_by_method_muB": {"r²SCAN+rVV10": 114.6, "rev-vdW-DF2": 106.6, "RPBE": 107.5}, "dipole_e_Å": 0.02}, {"state": "the arriving gas", "is": "a molecule of ClF₃", "lengths_Å": {"F67–Cl65": 1.61}, "bonded_neighbours_Å": {"Cl65": "F67 1.61, F66 1.71, F68 1.71", "F67": "Cl65 1.61"}, "bader_charges_e": {"Cl65": 1.31, "F67": -0.37}, "homo_lumo_gap_eV": {"r²SCAN+rVV10": 3.45}}, {"state": "the path's start", "is": "no minimum, but the point from which DFT's free relaxation began, as the potential's search placed it", "energy_eV": -0.35, "lengths_Å": {"F67–Cl65": 1.87, "Co49–F67": 3.03}}, {"state": "the path's end", "is": "a minimum", "energy_eV": -10.84, "lengths_Å": {"F67–Cl65": 4.03, "Co49–F67": 2.01}, "bonded_neighbours_Å": {"Co49": "F67 2.01, 9 Co at 2.37 to 2.62", "Cl65": "Co58 2.29, Co54 2.33, Co53 2.38", "F67": "Co61 2.00, Co49 2.01, Co50 2.07"}, "bader_charges_e": {"Co49": 0.22, "Cl65": -0.51, "F67": -0.71, "sum over the atoms from the gas": -2.63}, "moments_muB": {"cell": 116.97, "Co49": 1.93, "Cl65": 0.12, "F67": 0.12}, "work_function_eV": 5.42, "dipole_e_Å": -0.12, "other_bonds_since_the_reactants": "Co50–F66, Co50–F67, Co53–Cl65, Co53–F68, Co54–Cl65, Co54–F66, Co55–F66, Co56–F68 and 3 more formed, and Cl65–F66 and Cl65–F68 parted"}]}, "structures": {"about": "Positions in Å of the reacting groups and the atoms that hold them, with the vacuum along +z. The minima and saddles are r²SCAN+rVV10's. The slab is periodic in its plane, so two bonded atoms may be printed a cell apart.", "the path's start": "Co49 1.23 0.71 12.06; Co50 -0.01 2.85 12.03; Co53 3.69 0.71 11.99; Co54 2.46 2.85 12.00; Co55 1.23 4.98 11.99; Co56 4.92 -1.42 11.99; Co57 6.15 0.71 11.98; Co58 4.92 2.85 11.99; Co61 -1.24 0.71 12.02; Cl65 0.64 1.82 16.69; F66 1.22 3.32 15.99; F67 0.39 1.21 14.93; F68 0.04 0.31 17.27", "the path's end": "Co49 1.27 0.64 12.05; Co50 -0.08 2.88 12.10; Co53 3.70 0.72 12.27; Co54 2.50 2.85 12.11; Co55 1.23 5.04 12.00; Co56 4.90 -1.44 12.01; Co57 6.21 0.69 12.03; Co58 4.95 2.90 12.04; Co61 -1.27 0.68 12.01; Cl65 3.82 2.39 13.97; F66 1.15 3.73 13.46; F67 -0.02 1.29 13.44; F68 5.14 -0.18 13.52"}, "notes_on_the_results": {"doubts": ["By the path's end, Cl65–F66 and Cl65–F68 parted too. The search didn't ask for that, and the energies include it."]}, "run_times": ["search for the step's paths with the learned potential PET-MAD and D3(BJ) (68 atoms): 485 s on 16 vCPUs (Intel Xeon).", "starts for a second search with the learned potential PET-MAD and D3(BJ) (68 atoms): 305 s on 8 vCPUs (AMD EPYC).", "searches for saddles and their ends with a learned potential, and not DFT (68 atoms): 17 s on one shared H100.", "single points on a second search's paths with the learned potential PET-MAD and D3(BJ) (68 atoms): 62 s on 4 vCPUs (AMD EPYC).", "r²SCAN+rVV10 relaxation, with the learned potential PET-OMat choosing the steps (64 atoms): 1,861 s on 16 vCPUs (Intel Xeon).", "r²SCAN+rVV10 single point, with a search for lower electronic states, 4 runs (64 to 68 atoms): 498 to 1,372 s each on 16 vCPUs (AMD EPYC, AMD EPYC 9755, Intel Xeon, Intel Xeon 6975P-C).", "r²SCAN+rVV10 relaxation of a molecule in the DFT code, with the learned potential PET-MAD choosing the steps (4 atoms): 16 s on 8 vCPUs (AMD EPYC).", "r²SCAN+rVV10 single point of a molecule in the DFT code, with a search for lower electronic states (4 atoms): 16 s on 8 vCPUs (AMD EPYC).", "r²SCAN+rVV10 search for saddles and their ends in the DFT code, with the learned potential PET-MAD choosing the steps (68 atoms): 4,287 s on 16 vCPUs (Intel Xeon).", "r²SCAN+rVV10 relaxation, with the learned potential PET-MAD choosing the steps (68 atoms): 1,264 s on 16 vCPUs (AMD EPYC 9755).", "rev-vdW-DF2 single point, with a search for lower electronic states, 3 runs (64 to 68 atoms): 252 to 897 s each on 16 vCPUs (AMD EPYC, Intel Xeon, Intel Xeon 6975P-C).", "RPBE single point, with a search for lower electronic states, 3 runs (64 to 68 atoms): 273 to 470 s each on 16 vCPUs (AMD EPYC, Intel Xeon, Intel Xeon 6975P-C).", "rev-vdW-DF2 single point of a molecule in the DFT code, with a search for lower electronic states (4 atoms): 15 s on 8 vCPUs (AMD EPYC).", "RPBE single point of a molecule in the DFT code, with a search for lower electronic states (4 atoms): 6 s on 8 vCPUs (AMD EPYC).", "r²SCAN+rVV10 force constants by finite differences in the DFT code, 2 runs (64 to 68 atoms): 660 to 3,411 s each on 16 vCPUs (Intel Xeon).", "r²SCAN+rVV10 force constants by finite differences in the DFT code (4 atoms): 137 s on 8 vCPUs (Intel Xeon)."]}